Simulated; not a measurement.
{"material": "amorphous SiO₂/largely crystalline HfO₂ with an oxide layer of 75% Na and 25% In", "family": "dipole layers between amorphous silica and largely crystalline hafnia", "design": {"dopant": "In", "codopant": "Na", "share": 75}, "added_cations_1e14_per_cm2": {"In": 1.81, "Na": 5.44}, "method": "Learned potentials made this structure. NEP89 quenched the two films, and PET-MAD relaxed them, and then, with every mass set to 25 u, melted the middle of the stack at 5000 K, held it at 3200 K for 4.5 ps, cooled it to 1400 K in 9 ps and then to 100 K, and relaxed it. r²SCAN at 500 eV (PAW, Γ point, dipole correction) then relaxed it for up to 12 steps, towards 0.12 eV/Å. Atoms tagged 0 stayed where the potentials put them, and those tagged 2 moved as one body. The undoped stacks' and crystalline oxides' values were calculated beforehand in the DFT code, with the same PAW files. A threshold shift is the vacuum step of a blank, which is the same stack with a layer of HfO₂, less this stack's.", "check_against_measurements": "This method missed its check: for six elements, differences between mean shifts were 0.32 V off, where 0.25 was allowed and predicting no change gives 0.44. That supports a large change's direction, and not its size. The other quantities are unchecked. No measured shift was compared for In. No measured shift was compared for Na.", "limits": "There is no silicon channel, gate metal or fixed charge, and the layer was put at the interface by hand. The potentials have no explicit long-range electrostatics. PET-MAD's energies favour large dipoles more than r²SCAN's do, so it probably exaggerates differences between layers. The slab's free faces can set its gap. The melt's height is fixed by an assumed volume for each oxide, which the added thickness mostly repeats.", "note": "This is one small glass. Its step scatters from glass to glass by 0.6 to 1.2 V, depending on the layer, so only the mean of many is a prediction. A state's shares are as the DFT code divides it among the atoms, and another division would give other shares.", "zero_of_the_shifts": "The blank only adds HfO₂ to HfO₂, which should shift nothing, yet its vacuum step lies 0.26 ± 0.05 V from that of the stack with no layer, for an unknown cause. So the zero of these shifts is unsure by about that much, and those from the blank were mostly more negative than the measured ones.", "threshold_shift_of_all_cells_V": {"mean": -1.382, "standard_error": 0.087, "cells": 126, "mean_from_the_stack_with_no_layer": -1.115}, "r2SCAN": {"vacuum_step_hafnia_less_silica_eV": -0.477, "slab_gap_eV": 3.653, "highest_filled_state_shares": {"O": 0.96, "Si": 0.0, "Hf": 0.04, "Na": 0.0, "In": 0.0}, "lowest_empty_state_shares": {"O": 0.52, "Si": 0.05, "Hf": 0.11, "Na": 0.04, "In": 0.28}, "threshold_shift_V": -1.016, "largest_force_left_eV_per_angstrom": 1.23, "dopants": {"In": {"effective_coordination_number": 4.37, "oxygen_bond_angstrom": 2.097, "share_of_its_oxygens_on_Si": 0.33, "share_of_its_oxygens_on_Hf": 0.67}, "Na": {"effective_coordination_number": 4.56, "oxygen_bond_angstrom": 2.423, "share_of_its_oxygens_on_Si": 0.37, "share_of_its_oxygens_on_Hf": 0.67}}, "Si_O_Si_bridges": 44, "oxygens_on_one_Si": 8, "O_O_bonds": 0}, "HSE06_on_that_structure": {"vacuum_step_hafnia_less_silica_eV": -0.607, "slab_gap_eV": 4.771}, "structure_from_the_learned_potentials": {"cell_angstrom": [10.5, 10.5, 28.0], "elements": "O Si Si O O Si Si O O Si O O Si O O O O O Si O O O O O O O O O Si O O Si O O O Si Si O O O Si O O O Si O O Si O O Si Si Si O Si O O O O Si O O Si Si Si O Si Si O O O O Hf Hf O Hf Hf O O O Hf Hf O O O O O O O O O O Hf O O O Hf Hf Hf O O O O O O Hf O Hf O O O O O O O O O Hf Hf Hf O O O Hf O O O Hf O O Hf Hf Hf O O Hf O O Hf O O Hf O Hf Na Na In Na Na O Na In O O O O Na O", "tags": "10001011111010010011000010101010111011110000100001011100011010100010011012111211221212221212222112122111222112121122222121111112121121222211112211111111111111", "positions_angstrom": [[10.122, 0.03, 9.915], [2.773, 7.508, 6.016], [5.548, 6.995, 6.821], [3.584, 1.217, 7.762], [2.609, 1.021, 10.232], [3.217, 6.475, 8.527], [10.096, 5.178, 10.578], [0.904, 3.241, 14.038], [4.869, 10.348, 9.72], [6.26, 10.224, 10.564], [7.532, 2.576, 9.268], [2.497, 7.604, 7.616], [2.37, 1.095, 11.865], [8.548, 8.969, 5.859], [0.393, 4.509, 6.595], [9.228, 9.264, 12.196], [6.854, 7.806, 7.333], [10.115, 5.268, 8.958], [3.938, 1.119, 9.326], [6.277, 8.807, 11.296], [9.142, 8.653, 8.429], [6.147, 5.694, 6.059], [2.276, 0.732, 5.629], [8.913, 0.657, 7.396], [0.346, 3.988, 11.382], [10.33, 0.14, 5.251], [0.889, 0.475, 12.176], [8.212, 4.478, 7.302], [9.914, 0.084, 11.548], [4.796, 1.503, 5.479], [8.562, 5.201, 11.028], [2.027, 4.667, 6.549], [2.878, 6.673, 10.085], [8.992, 1.408, 11.862], [4.802, 2.439, 9.806], [0.05, 9.358, 8.849], [6.065, 3.364, 9.367], [3.02, 7.201, 14.614], [6.365, 0.989, 11.637], [2.154, 7.858, 12.238], [6.69, 4.342, 6.76], [7.545, 0.778, 5.135], [4.416, 7.71, 5.864], [2.776, 3.269, 6.139], [7.562, 1.706, 12.524], [5.593, 3.934, 7.902], [2.401, 5.958, 5.581], [9.656, 5.201, 7.411], [9.346, 6.672, 6.8], [7.208, 3.321, 12.536], [8.824, 0.057, 5.864], [1.393, 3.86, 12.638], [1.598, 7.418, 10.772], [1.105, 8.53, 9.752], [1.202, 10.078, 5.956], [2.55, 5.073, 8.037], [4.798, 6.534, 8.181], [0.307, 6.522, 11.092], [2.481, 2.766, 12.119], [6.364, 1.635, 5.892], [6.143, 4.491, 10.567], [6.475, 1.238, 7.474], [7.228, 4.786, 11.799], [3.366, 1.736, 6.246], [7.773, 1.135, 8.458], [0.888, 9.844, 7.547], [1.83, 6.89, 13.551], [8.456, 7.984, 7.124], [6.737, 3.186, 5.647], [1.988, 5.343, 13.009], [7.479, 10.468, 9.525], [1.851, 8.677, 5.363], [3.26, 3.3, 17.739], [4.576, 2.12, 22.439], [7.315, 1.161, 13.991], [8.035, 9.996, 18.551], [7.315, 5.28, 15.362], [2.825, 0.972, 22.863], [0.756, 9.087, 16.663], [4.575, 8.6, 17.107], [2.822, 10.038, 21.336], [6.328, 10.036, 21.334], [10.113, 7.247, 18.275], [4.575, 3.373, 20.857], [9.741, 2.035, 16.084], [6.328, 8.664, 22.804], [9.826, 8.663, 22.815], [8.086, 8.625, 20.852], [0.494, 5.737, 16.363], [2.823, 6.225, 22.864], [2.33, 7.114, 18.022], [4.576, 0.649, 21.048], [9.823, 4.783, 21.34], [8.075, 5.901, 21.044], [6.326, 0.972, 22.862], [9.963, 10.007, 19.176], [3.725, 6.802, 16.4], [4.575, 7.371, 22.436], [8.244, 6.272, 18.823], [1.067, 8.625, 20.852], [8.078, 3.375, 20.855], [8.302, 9.733, 16.585], [6.685, 3.395, 16.1], [3.657, 4.809, 16.579], [1.074, 0.652, 21.047], [2.822, 4.784, 21.342], [4.574, 5.898, 21.049], [10.134, 7.535, 16.005], [6.137, 10.193, 19.2], [6.327, 3.413, 22.81], [7.934, 1.614, 18.18], [8.077, 0.652, 21.044], [6.229, 8.813, 14.206], [8.139, 5.12, 17.216], [1.074, 3.374, 20.86], [2.821, 8.664, 22.804], [6.325, 6.223, 22.863], [8.077, 2.119, 22.438], [6.325, 4.785, 21.339], [1.035, 5.447, 18.355], [4.576, 8.624, 20.852], [1.184, 3.559, 17.428], [2.802, 9.909, 19.057], [4.507, 0.175, 17.918], [6.537, 5.038, 19.196], [7.33, 7.946, 18.182], [9.803, 4.876, 19.255], [8.077, 7.371, 22.435], [5.084, 2.4, 18.278], [9.821, 3.411, 22.814], [6.525, 8.555, 16.137], [1.171, 8.815, 18.597], [1.072, 7.372, 22.437], [2.733, 4.637, 19.196], [9.822, 6.219, 22.864], [9.825, 10.033, 21.338], [9.825, 0.968, 22.865], [1.073, 5.9, 21.048], [10.432, 3.791, 15.631], [5.71, 6.558, 15.991], [3.094, 1.365, 17.057], [6.828, 3.308, 18.099], [2.825, 3.414, 22.815], [1.074, 2.118, 22.442], [5.151, 0.406, 14.269], [5.046, 7.344, 19.163], [7.568, 8.153, 12.794], [1.178, 0.692, 15.845], [4.266, 8.741, 12.558], [6.942, 5.941, 12.928], [10.328, 2.246, 18.966], [7.814, 1.304, 15.945], [8.206, 7.259, 15.424], [0.426, 7.327, 14.19], [5.898, 0.148, 16.423], [3.542, 0.467, 12.724], [4.747, 2.749, 12.114], [8.956, 4.586, 14.611]]}, "structure_after_r2SCAN": {"cell_angstrom": [10.5, 10.5, 28.0], "elements": "O Si Si O O Si Si O O Si O O Si O O O O O Si O O O O O O O O O Si O O Si O O O Si Si O O O Si O O O Si O O Si O O Si Si Si O Si O O O O Si O O Si Si Si O Si Si O O O O Hf Hf O Hf Hf O O O Hf Hf O O O O O O O O O O Hf O O O Hf Hf Hf O O O O O O Hf O Hf O O O O O O O O O Hf Hf Hf O O O Hf O O O Hf O O Hf Hf Hf O O Hf O O Hf O O Hf O Hf Na Na In Na Na O Na In O O O O Na O", "tags": "10001011111010010011000010101010111011110000100001011100011010100010011012111211221212221212222112122111222112121122222121111112121121222211112211111111111111", "positions_angstrom": [[10.176, 0.06, 9.882], [2.773, 7.508, 6.016], [5.548, 6.995, 6.821], [3.584, 1.217, 7.762], [2.643, 0.905, 10.183], [3.217, 6.475, 8.527], [10.031, 5.185, 10.575], [1.046, 3.222, 13.904], [4.901, 10.228, 9.668], [6.306, 10.083, 10.498], [7.543, 2.565, 9.262], [2.497, 7.604, 7.616], [2.402, 1.142, 11.791], [8.548, 8.969, 5.859], [0.393, 4.509, 6.595], [9.32, 9.347, 12.186], [6.854, 7.806, 7.333], [10.115, 5.268, 8.958], [3.981, 1.023, 9.306], [6.419, 8.66, 11.209], [9.142, 8.653, 8.429], [6.147, 5.694, 6.059], [2.276, 0.732, 5.629], [8.913, 0.657, 7.396], [0.303, 3.982, 11.321], [10.33, 0.14, 5.251], [0.924, 0.562, 12.16], [8.212, 4.478, 7.302], [9.978, 0.144, 11.507], [4.796, 1.503, 5.479], [8.505, 5.192, 11.064], [2.027, 4.667, 6.549], [2.85, 6.648, 10.08], [9.016, 1.442, 11.748], [4.849, 2.334, 9.793], [0.05, 9.358, 8.849], [6.056, 3.32, 9.345], [3.04, 7.194, 14.436], [6.389, 0.819, 11.584], [2.1, 7.91, 12.174], [6.69, 4.342, 6.76], [7.545, 0.778, 5.135], [4.416, 7.71, 5.864], [2.776, 3.269, 6.139], [7.571, 1.597, 12.419], [5.593, 3.934, 7.902], [2.401, 5.958, 5.581], [9.656, 5.201, 7.411], [9.346, 6.672, 6.8], [7.128, 3.162, 12.393], [8.824, 0.057, 5.864], [1.438, 3.874, 12.492], [1.56, 7.4, 10.738], [1.095, 8.494, 9.699], [1.202, 10.078, 5.956], [2.55, 5.073, 8.037], [4.798, 6.534, 8.181], [0.246, 6.536, 11.064], [2.516, 2.82, 11.89], [6.364, 1.635, 5.892], [6.101, 4.468, 10.504], [6.475, 1.238, 7.474], [7.155, 4.668, 11.769], [3.366, 1.736, 6.246], [7.773, 1.135, 8.458], [0.888, 9.844, 7.547], [1.813, 6.871, 13.438], [8.456, 7.984, 7.124], [6.737, 3.186, 5.647], [2.037, 5.357, 12.824], [7.506, 10.424, 9.467], [1.851, 8.677, 5.363], [3.266, 3.171, 17.342], [4.652, 1.987, 22.112], [7.386, 1.03, 13.885], [8.099, 9.819, 18.301], [7.327, 5.277, 15.017], [2.901, 0.838, 22.536], [0.733, 8.868, 16.358], [4.58, 8.57, 16.837], [2.899, 9.904, 21.009], [6.404, 9.903, 21.007], [10.246, 7.157, 18.152], [4.652, 3.24, 20.53], [9.889, 1.937, 15.87], [6.404, 8.53, 22.477], [9.902, 8.529, 22.488], [8.163, 8.492, 20.526], [0.622, 5.653, 16.152], [2.9, 6.091, 22.538], [2.448, 7.001, 17.811], [4.652, 0.515, 20.721], [9.899, 4.649, 21.013], [8.151, 5.768, 20.718], [6.403, 0.838, 22.535], [10.039, 9.893, 18.87], [3.762, 6.713, 16.167], [4.651, 7.237, 22.109], [8.352, 6.225, 18.518], [1.144, 8.491, 20.526], [8.154, 3.242, 20.528], [8.417, 9.532, 16.312], [6.932, 3.516, 16.131], [3.682, 4.704, 16.224], [1.151, 0.519, 20.72], [2.898, 4.651, 21.016], [4.65, 5.765, 20.722], [9.973, 7.346, 15.832], [6.205, 10.077, 18.924], [6.403, 3.279, 22.483], [8.046, 1.436, 17.94], [8.154, 0.518, 20.717], [5.966, 8.898, 14.022], [8.552, 5.798, 16.592], [1.15, 3.24, 20.533], [2.897, 8.531, 22.477], [6.402, 6.09, 22.536], [8.154, 1.985, 22.111], [6.402, 4.652, 21.012], [1.127, 5.337, 18.122], [4.653, 8.49, 20.526], [1.24, 3.445, 17.171], [2.851, 9.839, 18.765], [4.527, 0.069, 17.675], [6.733, 4.901, 18.785], [7.373, 7.863, 17.904], [9.824, 4.72, 18.892], [8.153, 7.237, 22.108], [5.048, 2.228, 18.038], [9.897, 3.277, 22.487], [6.492, 8.537, 15.869], [1.224, 8.701, 18.274], [1.148, 7.238, 22.11], [2.855, 4.488, 18.87], [9.898, 6.086, 22.538], [9.902, 9.899, 21.011], [9.901, 0.834, 22.538], [1.149, 5.766, 20.722], [10.439, 3.758, 15.413], [5.761, 6.512, 15.821], [3.199, 1.229, 16.628], [6.81, 3.033, 18.023], [2.901, 3.28, 22.488], [1.151, 1.984, 22.115], [5.1, 0.505, 14.27], [5.067, 7.203, 18.845], [7.648, 8.371, 12.9], [1.311, 0.526, 15.312], [4.274, 8.734, 12.495], [6.7, 5.632, 12.968], [10.378, 2.063, 18.564], [8.026, 1.134, 15.785], [8.144, 7.417, 14.653], [0.38, 7.18, 14.066], [6.051, 0.093, 16.279], [3.562, 0.57, 12.7], [4.755, 2.718, 12.086], [8.972, 4.441, 14.314]]}, "run_times": ["melt and quench of 2 cells with the learned potential PET-MAD, 64 runs (158 atoms): 2,750 to 7,012 s each on 4 vCPUs (AMD EPYC, Intel Xeon).", "r²SCAN relaxation, 126 runs (158 atoms): 117 to 786 s each on 16 vCPUs (AMD EPYC, Intel Xeon).", "HSE06 single point, 4 runs (158 atoms): 365 to 646 s each on 16 vCPUs (AMD EPYC)."]}